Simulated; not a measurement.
{"formula": "Ba8Y4CuW3O24", "space_group": "I4/mmm", "property": "a calculation that gave no result", "of": {"calculation": "the dielectric response"}, "method": {"name": "the dielectric response, for the crystal as relaxed in r²SCAN", "program": "dft"}, "notes": ["Perturbation theory here doesn't take r²SCAN with spin. So this calculation moves atoms for the vibrations and the Born charges, and takes the electronic permittivity from HSE06, or failing that from PBEsol. It also repeats the whole in PBEsol, for comparison.", "The remaining notes are on the crystal's structure and ground state.", "r²SCAN binds monovalent Cu in oxides too weakly against divalent Cu and the metal, by about 0.1 eV for each Cu atom in our test against measurement. So it makes Cu₂O unstable against CuO and Cu, though the real one is stable.", "r²SCAN can choose the wrong magnetic order, or give one to a crystal that really has none."], "caution": "The crystal's structure or ground state is in some doubt; see the notes after the results.", "structure": {"cell": {"a": 8.372, "c": 17.082}, "sites": [["Ba", "16m", 0.2319, 0.2319, 0.1183], ["Y", "4c", 0, 0.5, 0], ["Y", "4e", 0, 0, 0.2579], ["Cu", "2a", 0, 0, 0], ["W", "2b", 0, 0, 0.5], ["W", "4d", 0, 0.5, 0.25], ["O", "4e", 0, 0, 0.1352], ["O", "4e", 0, 0, 0.3888], ["O", "8g", 0, 0.5, 0.1355], ["O", "8i", 0.2424, 0, 0], ["O", "8j", 0.2692, 0.5, 0], ["O", "16n", 0, 0.2712, 0.2537]], "relaxed_in": "r²SCAN", "starting_structure": "a calculated one from the Materials Project"}, "ground_state": {"method": "r²SCAN", "program": "dft", "energy_above_hull_meV_per_atom": 23, "magnetic_order": "antiferromagnetic"}, "notes_on_the_results": {"notes": ["It was stopped before it finished.", "The remaining notes are on the crystal's structure and ground state.", "Without a U, the gap in r²SCAN of a compound with moments on an open d shell can be several times too narrow."]}, "run_times": {"this_calculation": ["r²SCAN finite-difference Γ-point phonons with their ground state, unfinished (80 atoms, 48 k-points, spin-polarised): 13 h on 16 vCPUs (Intel Xeon)."]}}